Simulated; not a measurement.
{"formula": "Ag25Bi3O18", "space_group": "P-3", "property": "elastic stiffness", "method": {"name": "r²SCAN, from the stresses under strains of about 1% with the atoms relaxed, at 0 K", "program": "dft", "known_error": "In our tests of r²SCAN on semiconductors and insulators without moments, the bulk modulus was typically 6% from the measured one (167 crystals), and the shear modulus 4%, mostly too high (57). The strained cells have tetrahedra with Blöchl's correction."}, "notes": ["The constants are the independent ones, in Voigt's notation, with x along a and y in the plane of a and b.", "The first three moduli are a polycrystal's, as Hill's means of Reuss's and Voigt's bounds, and they give the sound speeds and the Debye temperature. The hydrostatic bulk modulus is a single crystal's, in the limit of zero pressure. The minimum conductivity is Cahill's estimate of what vibrations alone would carry in the same solid fully disordered, at high temperature, and isn't the crystal's.", "An elastically stable crystal can still have unstable vibrations.", "The values leave out spin–orbit coupling.", "The remaining notes are on the crystal's structure and ground state.", "r²SCAN puts Cu's and Ag's filled d levels too high, so such a compound's gap is typically 0.8 to 1.5 eV too narrow, and can close."], "caution": "The crystal's structure or ground state is in some doubt; see the notes after the results.", "structure": {"cell": {"a": 11.59, "c": 6.276}, "sites": [["Ag", "1a", 0, 0, 0], ["Ag", "3e", 0.5, 0, 0], ["Ag", "3f", 0.5, 0, 0.5], ["Ag", "6g", 0.0186, 0.2676, 0.1551], ["Ag", "6g", 0.0501, 0.7439, 0.3382], ["Ag", "6g", 0.234, 0.4831, 0.7465], ["Bi", "1b", 0, 0, 0.5], ["Bi", "2d", "1/3", "2/3", 0.2315], ["O", "6g", 0.0756, 0.1715, 0.7032], ["O", "6g", 0.1564, 0.4646, 0.0556], ["O", "6g", 0.1835, 0.6742, 0.4451]], "relaxed_in": "r²SCAN", "starting_structure": "a measured one from the Crystallography Open Database"}, "values": {"bulk_modulus_GPa": 86.5, "shear_modulus_GPa": 12.8, "young_modulus_GPa": 36.6, "poisson_ratio": 0.43, "elastically_stable": true, "elastic_constants_GPa": {"C11": 122, "C12": 91.2, "C13": 71.2, "C33": 91.3, "C44": 9.3, "C14": 1.8, "C15": -0.5}, "density_g_per_cm3": 8.21, "hydrostatic_bulk_modulus_GPa": 84.0, "bulk_modulus_bounds_GPa": [84.0, 89.1], "shear_modulus_bounds_GPa": [12.1, 13.5], "universal_anisotropy_index": 0.63, "bulk_over_shear_modulus": 6.76, "young_moduli_along_x_y_z_GPa": [45.9, 45.9, 43.7], "linear_compressibilities_along_x_y_z_per_TPa": [2.16, 2.16, 7.58], "longitudinal_sound_speed_km_per_s": 3.55, "transverse_sound_speed_km_per_s": 1.25, "mean_sound_speed_km_per_s": 1.42, "debye_temperature_K": 168, "minimum_lattice_thermal_conductivity_W_per_m_K": 0.53}, "ground_state": {"method": "r²SCAN", "program": "dft", "energy_above_hull_meV_per_atom": 0, "magnetic_order": "none"}, "notes_on_the_results": {"notes": ["The remaining notes are on the crystal's structure and ground state.", "The ground state's band edges weren't searched for again with spin–orbit coupling, so its gap with that may be too wide."]}, "run_times": {"this_property": ["r²SCAN relaxation in a fixed cell for the elastic constants, 5 runs (46 atoms, 128 k-points): from 31 s (1 step) to 3.4 min (6 steps) on 16 vCPUs, summing to 12 min.", "r²SCAN single point for the elastic constants (46 atoms, 128 k-points): 20 s on 16 vCPUs (AMD EPYC).", "Together these used 3.3 vCPU-hours."]}}